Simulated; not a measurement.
{"formula": "Cs6H5I", "space_group": "C2/m", "property": "Bader charges", "method": {"name": "r²SCAN+rVV10, with Bader's analysis of the density", "program": "our DFT code", "known_error": "In our tests on over 100 crystals, our DFT code's and VASP's mean charges of an element differed by 0.01 e in the median, and by about 0.3 e at most, in perchlorates, where our DFT code's match a calculation with all the electrons."}, "notes": ["A Bader charge is not an oxidation state: in a salt it's usually smaller, and in an alloy it also counts how the atoms share the space.", "Our own script averages the atoms' charges, and gives any maximum of the density on a bond between two like atoms of a non-metal or metalloid to those atoms.", "The values leave out spin–orbit coupling.", "The remaining notes are on the crystal's structure and ground state.", "The gap in r²SCAN+rVV10 is typically 20 to 30% too narrow, by our tests."], "values": {"mean_charges_e": {"Cs": 0.77, "H": -0.77, "I": -0.8}, "mean_basin_volumes_Å3": {"Cs": 43.2, "H": 22.4, "I": 58.7}}, "structure": {"cell": {"a": 8.15, "b": 13.991, "c": 8.073, "beta": 110.01}, "sites": [["Cs", "4i", 0.2296, 0, 0.7837], ["Cs", "8j", 0.2168, 0.1878, 0.2405], ["H", "2a", 0, 0, 0], ["H", "4g", 0, 0.341, 0], ["H", "4h", 0, 0.1704, 0.5], ["I", "2d", 0, 0.5, 0.5]], "relaxed_in": "r²SCAN+rVV10", "starting_structure": "a calculated one from the Alexandria database"}, "ground_state": {"method": "r²SCAN+rVV10", "program": "our DFT code", "energy_above_hull_meV_per_atom": 49, "magnetic_order": "none"}, "run_times": {"this_property": ["Our DFT code, r²SCAN+rVV10 single point with Bader charges (12 atoms, 96 k-points): 16 s on 16 vCPUs (Intel Xeon)."]}}